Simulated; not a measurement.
{"formula": "RuP4", "space_group": "P2_1/c", "property": "band gap", "method": {"name": "HSE06, without phonons or spin–orbit coupling, but for the values that name the coupling", "program": "dft"}, "notes": ["HSE06's band edges were sought on its k-mesh, at points where the ground state's bands lie at or near their edges, and where its own levels pointed to a narrower gap. So a place that symmetry doesn't fix is usually taken from those bands, and is only rough.", "Coordinates of k are in the reciprocal axes of the conventional cell."], "caution": "The crystal's structure or ground state is in some doubt; see the notes after the results.", "structure": {"cell": {"a": 4.703, "b": 4.691, "c": 7.122, "beta": 99.49}, "sites": [["Ru", "2a", 0, 0, 0], ["P", "4e", 0.2151, 0.1911, 0.7485], ["P", "4e", 0.3797, 0.6493, 0.0888]], "relaxed_in": "r²SCAN", "starting_structure": "a calculated one from the Materials Project"}, "values": {"band_gap_eV": 1.49, "gap_type": "indirect", "valence_top_at": "near k = (0.5, 0.46, 0)", "conduction_bottom_at": "Γ", "least_direct_gap_eV": 1.61, "least_direct_gap_at": "near k = (0.23, 0.24, −0.41)", "band_gap_with_spin_orbit_eV": 1.49}, "measured": ["Measured: band gap 0.38 eV (r, CdP4 type, powder, 300 to 500 K, thermal gap, twice the resistivity activation energy, resistivity vs temperature)."], "ground_state": {"method": "r²SCAN", "program": "dft", "energy_above_hull_meV_per_atom": 17, "band_gap_eV": 0.96, "magnetic_order": "none"}, "notes_on_the_results": {"notes": ["Spin–orbit coupling doesn't change the gap in r²SCAN on this structure, and so is taken not to change HSE06's.", "The remaining notes are on the crystal's structure and ground state.", "The crystal lies 17 meV per atom above another structure of this formula, a measured one (COD 1534314) in space group P-1."], "on_the_method": {"known_error": "In our tests on 13 compounds of Ru, Rh or Os without moments, to which it gave under 2.3 eV, HSE06's gap was always wider than the measured one, by 0.35 eV on average."}}, "run_times": {"this_property": ["HSE06 single point with band energies (10 atoms, 96 k-points, bands at 7 k-points): 23 s on 16 vCPUs (AMD EPYC).", "r²SCAN+SOC single point with band energies (10 atoms, 90 k-points, with a search for the band edges over many further k-points): 7 s on 16 vCPUs (AMD EPYC).", "Together these used 8.0 vCPU-minutes.", "Of these, the runs added for a study of the band edges with spin–orbit coupling (methods run: r²SCAN+SOC) used 1.9 vCPU-minutes.", "A calculation may also rest on runs that weren't added for it."]}}